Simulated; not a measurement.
{"formula": "RhPO4", "space_group": "Imma", "property": "dielectric response", "method": {"name": "r²SCAN perturbation theory, at 0 K", "program": "dft", "known_error": "In our tests against measurements, in r²SCAN, electronic permittivities under 5, in transition metals' compounds, were typically 10% off (4 crystals), and static ones under 20 were 4% off (85, mostly measured at room temperature)."}, "notes": ["The indices and the reflectance, at normal incidence, hold well below the gap and above the vibrations, and the polarisability is by Clausius and Mossotti's relation. A single permittivity is a mean over directions, and the single index and the reflectance follow from the mean electronic permittivity. The principal indices are listed lowest first, and the birefringence is their spread.", "Tensors have x along a and y in the plane of a and b, and a Born tensor is that of the atom at its site's listed position, with a row for each direction of the field. An element's sites are numbered in the structure's order.", "The listed frequencies are harmonic, at Γ and transverse, with each degenerate set given once. Stability away from Γ wasn't calculated.", "The remaining notes are on the crystal's structure and ground state.", "In our tests on compounds of Rh, Ir, Pd, Pt or Au with oxygen or a halogen, the gap in r²SCAN was typically 30 to 50% narrower than HSE06's, which may itself be too wide."], "structure": {"cell": {"a": 10.419, "b": 13.165, "c": 6.413}, "sites": [["Rh", "4a", 0, 0, 0], ["Rh", "8g", 0.25, 0.1314, 0.25], ["P", "4e", 0, 0.25, 0.0808], ["P", "8g", 0.25, 0.5758, 0.25], ["O", "8h", 0, 0.1535, 0.9522], ["O", "8i", 0.1223, 0.25, 0.2267], ["O", "16j", 0.1373, 0.0069, 0.2223], ["O", "16j", 0.2243, 0.1386, 0.5604]], "relaxed_in": "r²SCAN", "starting_structure": "a calculated one from the Materials Project"}, "values": {"static_permittivity": 6.82, "electronic_permittivity": 4.64, "ionic_permittivity": 2.18, "refractive_index": 2.15, "principal_refractive_indices": [2.124, 2.162, 2.176], "birefringence": 0.051, "reflectance_below_the_gap": 0.134, "electronic_polarisability_Å3_per_formula_unit": 9.59, "static_permittivity_tensor": [[7.1, 0, 0], [0, 6.99, 0], [0, 0, 6.38]], "electronic_permittivity_tensor": [[4.51, 0, 0], [0, 4.73, 0], [0, 0, 4.67]], "born_charges_e": [{"site": "Rh1", "mean": 2.79, "tensor": [[3.76, 0, 0], [0, 2.29, 0.65], [0, 0.18, 2.31]]}, {"site": "Rh2", "mean": 2.69, "tensor": [[1.61, 0, 0.13], [0, 3.47, 0], [0.05, 0, 2.98]]}, {"site": "P1", "mean": 4.48, "tensor": [[5.7, 0, 0], [0, 4.49, 0], [0, 0, 3.26]]}, {"site": "P2", "mean": 3.92, "tensor": [[3.21, 0, 0.07], [0, 3.79, 0], [0.39, 0, 4.77]]}, {"site": "O1", "mean": -1.89, "tensor": [[-1.25, 0, 0], [0, -3.37, -1.19], [0, -0.53, -1.05]]}, {"site": "O2", "mean": -1.93, "tensor": [[-2.86, 0, -1.02], [0, -2.15, 0], [-0.79, 0, -0.78]]}, {"site": "O3", "mean": -1.5, "tensor": [[-1.96, 0.3, -0.67], [-0.11, -1.45, -0.21], [-0.93, 0.17, -1.1]]}, {"site": "O4", "mean": -1.71, "tensor": [[-0.75, -0.03, 0.04], [0.08, -1.12, 0.46], [-0.03, 1.05, -3.26]]}], "infrared_active_frequencies_cm-1": [112, 152, 155, 169, 194, 201, 214, 220, 241, 252, 255, 271, 276, 297, 316, 346, 365, 401, 412, 421, 440, 459, 471, 472, 513, 538, 539, 560, 591, 618, 631, 656, 692, 786, 793, 862, 879, 894, 1024, 1088, 1147, 1171, 1175], "permittivity_that_each_adds": [0.0, 0.01, 0.02, 0.0, 0.05, 0.01, 0.01, 0.06, 0.0, 0.05, 0.01, 0.17, 0.02, 0.0, 0.0, 0.01, 0.1, 0.01, 0.11, 0.0, 0.09, 0.02, 0.05, 0.02, 0.1, 0.01, 0.0, 0.03, 0.06, 0.06, 0.01, 0.19, 0.03, 0.1, 0.04, 0.03, 0.25, 0.04, 0.02, 0.14, 0.03, 0.22, 0.0], "other_optical_frequencies_cm-1": [89, 106, 141, 156, 157, 173, 179, 204, 207, 222, 229, 237, 242, 248, 248, 249, 266, 280, 302, 308, 313, 321, 326, 342, 372, 399, 406, 409, 418, 435, 440, 444, 455, 512, 516, 537, 542, 554, 556, 556, 580, 588, 596, 599, 649, 660, 669, 670, 831, 856, 858, 874, 882, 908, 919, 1062, 1135, 1145, 1161, 1161, 1168, 1169], "highest_polar_longitudinal_frequency_cm-1": 1259}, "ground_state": {"method": "r²SCAN", "program": "dft", "energy_above_hull_meV_per_atom": 0, "magnetic_order": "none"}, "notes_on_the_results": {"notes": ["Of the 2.18 that the ions add to the mean permittivity, 0.25 comes from the vibration at 879 cm⁻¹ (kinetic energy 65% O and 35% P), 0.22 from that at 1171 cm⁻¹ (56% O and 44% P) and 0.19 from that at 656 cm⁻¹ (83% O and 11% P). The lowest vibration that adds 0.1 or more is at 271 cm⁻¹ (72% O and 19% Rh), and adds 0.17. The polar vibrations' mean frequency, weighted by what each adds and taken over inverse squares, is 460 cm⁻¹. That leaves out those under 220 cm⁻¹, which together add only 0.09.", "The lowest optical vibration's kinetic energy is 52% Rh, 34% O and 15% P, and the highest one's 55% O and 45% P.", "The structure's symmetry forbids piezoelectricity."]}, "run_times": {"this_property": ["r²SCAN DFPT Γ-point phonons, permittivity and Born charges with their ground state (36 atoms, 45 k-points, further k-points of its own for the field's response): 3.3 min on 16 vCPUs (AMD EPYC)."]}}